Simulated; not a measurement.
{"formula": "Sr2MgGa3", "space_group": "Fmmm", "property": "plasma frequency and Fermi velocity", "method": {"name": "r²SCAN", "program": "The DFT code and BoltzTraP2 26.3.1", "known_error": "In our tests on 28 metals, its plasma frequencies missed the measured ones by 13% in the median and were mostly too high, most of all in the magnets Fe and FeSn, at 1.7 and 2.6 times the measured."}, "notes": ["BoltzTraP2 interpolated the bands from 2116 irreducible k-points. The sums over the Fermi surface are at 300 K, without spin–orbit coupling. The plasma frequency is Drude's, unscreened. All electrons are taken to have one mean free path λ, which isn't calculated. Correlations that make electrons heavier are left out."], "structure": {"cell": {"a": 8.409, "b": 9.346, "c": 16.118}, "sites": [["Sr", "8f", 0.25, 0.25, 0.25], ["Sr", "8g", 0.2469, 0, 0], ["Mg", "8i", 0, 0, 0.1678], ["Ga", "8i", 0, 0, 0.3384], ["Ga", "16m", 0, 0.2398, 0.4187]], "relaxed_in": "r²SCAN", "starting_structure": "a calculated one from the Alexandria database"}, "values": {"plasma_frequency_eV": 2.7, "rms_fermi_velocity_1e5_m_per_s": 4.37, "resistivity_times_mean_free_path_1e-16_ohm_m2": 32.2, "lowest_plasma_frequency_eV": 2.32, "highest_plasma_frequency_eV": 3.07, "resistivity_times_mean_free_path_along_best_axis_1e-16_ohm_m2": 25.4, "resistivity_times_mean_free_path_along_worst_axis_1e-16_ohm_m2": 44.3}, "ground_state": {"method": "r²SCAN", "program": "dft", "energy_above_hull_meV_per_atom": 74, "magnetic_order": "none"}, "notes_on_the_results": {"notes": ["The plasma frequency is 3.07 eV along a, 2.66 along b and 2.32 along c, with a root mean square of 2.70. On their own k-mesh, these sums have 0.39 states per eV and atom at the Fermi level.", "The resistivity times λ is 25.4 × 10⁻¹⁶ Ω m² along a, 31.9 along b and 44.3 along c, with a harmonic mean of 32.2."]}, "run_times": {"this_property": ["r²SCAN single point with band energies, 9 runs (12 atoms, 147 k-points): from 8 s (bands at 54 k-points) to 63 s (bands at 2,116 k-points) on 16 vCPUs, summing to 4.2 min.", "BoltzTraP2, band interpolation and Boltzmann transport, 5 runs (12 atoms, 6 bands): from 3 s (54 irreducible k-points) to 28 s (2,116 irreducible k-points) on 4 vCPUs (AMD EPYC), summing to 44 s.", "Together these used 71 vCPU-minutes."]}}